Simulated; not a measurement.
{"series": "Conductors on both sides of 1 atomic plane of Ta(110)", "what_changes": "the conductor, and with it the match of the lattices", "about": "These values are gathered from the members' own records, and the series may have further members that aren't given here. A pair of members is compared in the methods that have both. The methods disagree on it if two put it in opposite orders, each by more than any stated margin, and it's otherwise too close to tell if one is within that margin. Signs are counted likewise. A percentage is null where the mean size is within the margin. Agreement between methods doesn't show that they're right.", "quantities": [{"quantity": "the specific resistance at 300 K, in fΩ m²", "methods_and_checks": ["Landauer transmission at zero bias between perfect leads, by plane-wave DFT, with every method on one structure. The value is 1/G − (1/G₁ + 1/G₂)/2, where G₁ and G₂ are the ballistic conductances of the two leads alone. This method missed its lab check. On sharp joins of 27 pairs of elemental metals, the main method differed from the resistances measured in cold, mostly sputtered multilayers by a factor of 1.8 on average, with 16 too high, and several off by over threefold. A magnet counted by a quarter of the sum of its two spins' resistances. Without the 4 pairs that mix most in those samples the mean factor was 1.6. Where two pairs' measurements differ by over 75%, it ordered them rightly 83% of the time. Through a layer of h-BN it was many orders of magnitude under the one measurement, whose transferred sheet may not have been in clean contact. We found no usable measurement for a conducting liner, a residue or a compound's join."], "members": [{"member": "Cu(111)", "note": "14:10:14 cells of Cu:Ta:Cu, with their closest rows 9° apart and strains of up to 2.1%. The Ta is partly rebuilt, with its atoms 0.9 Å from its crystal's sites on average, and up to 1.3 Å. Other forms, in r²SCAN: 0.965 (0.00 J/m² higher).", "r²SCAN": 0.983, "PBEsol": 0.976, "LAK": 0.995}, {"member": "Ir(111)", "note": "6:5:6 cells of Ir:Ta:Ir, with their closest rows 19° apart and strains of up to 0.9%.", "r²SCAN": 0.995, "PBEsol": 0.947, "LAK": 1.05, "PBEsol+SOC": 1.02}, {"member": "Mo(110)", "note": "4:4:4 cells of Mo:Ta:Mo, with their closest rows 0° apart and strains of up to 3.1%.", "r²SCAN": 0.453, "PBEsol": 0.393, "LAK": 0.501}, {"member": "Rh(111)", "note": "11:9:11 cells of Rh:Ta:Rh, with their closest rows 5° apart and strains of up to 0.4%.", "r²SCAN": 1.01, "PBEsol": 0.946, "LAK": 1.08}, {"member": "Ru(0001)", "note": "11:9:11 cells of Ru:Ta:Ru, with their closest rows 5° apart and strains of up to 0.1%.", "r²SCAN": 0.738, "PBEsol": 0.724, "LAK": 0.767}, {"member": "W(110)", "note": "4:4:4 cells of W:Ta:W, with their closest rows 0° apart and strains of up to 2.7%.", "r²SCAN": 0.792, "PBEsol": 0.706, "LAK": 1.07, "PBEsol+SOC": 0.893}], "agreement": {"margin": 0.02, "all methods": {"on_each_member's_sign": {"agree": 6, "disagree": 0}, "on_each_pair's_order": {"agree": 8, "disagree": 3, "too_close_to_tell": 4}}, "PBEsol against r²SCAN": {"on_each_member's_sign": {"agree": 6, "disagree": 0}, "on_each_pair's_order": {"agree": 11, "disagree": 1, "too_close_to_tell": 3}, "mean_difference": -0.0465, "mean_absolute_difference_as_percent_of_the_mean_size": 5.6, "mean_absolute_difference_in_changes_between_members_as_percent_of_their_mean_size": 14.9}, "LAK against r²SCAN": {"on_each_member's_sign": {"agree": 6, "disagree": 0}, "on_each_pair's_order": {"agree": 10, "disagree": 1, "too_close_to_tell": 4}, "mean_difference": 0.082, "mean_absolute_difference_as_percent_of_the_mean_size": 9.9, "mean_absolute_difference_in_changes_between_members_as_percent_of_their_mean_size": 39.0}, "PBEsol+SOC against r²SCAN": {"on_each_member's_sign": {"agree": 2, "disagree": 0}, "on_each_pair's_order": {"agree": 1, "disagree": 0}, "mean_difference": 0.063, "mean_absolute_difference_as_percent_of_the_mean_size": 7.1, "mean_absolute_difference_in_changes_between_members_as_percent_of_their_mean_size": 37.4}}}, {"quantity": "the work of adhesion (the least, where several interfaces were parted), in J/m²", "methods_and_checks": ["Plane-wave DFT, at 0 K, with the other methods as single points. Works of adhesion missed our lab check, on 12 similar pairs, nearly all with Cu. Clean cells at 0 K differed from the measurements, most of which were made hot, by 99% of their size on average (10 too high)."], "members": [{"member": "Cu(111)", "note": "14:10:14 cells of Cu:Ta:Cu, with their closest rows 9° apart and strains of up to 2.1%. The Ta is partly rebuilt, with its atoms 0.9 Å from its crystal's sites on average, and up to 1.3 Å.", "r²SCAN": 3.96, "PBEsol": 4.15, "RPBE": 3.23}, {"member": "Ir(111)", "note": "6:5:6 cells of Ir:Ta:Ir, with their closest rows 19° apart and strains of up to 0.9%.", "r²SCAN": 5.97, "PBEsol": 6.13, "RPBE": 5.14}, {"member": "Mo(110)", "note": "4:4:4 cells of Mo:Ta:Mo, with their closest rows 0° apart and strains of up to 3.1%.", "r²SCAN": 6.09, "PBEsol": 6.24, "RPBE": 5.32}, {"member": "Rh(111)", "note": "11:9:11 cells of Rh:Ta:Rh, with their closest rows 5° apart and strains of up to 0.4%.", "r²SCAN": 5.88, "PBEsol": 6.09, "RPBE": 5.07}, {"member": "Ru(0001)", "note": "11:9:11 cells of Ru:Ta:Ru, with their closest rows 5° apart and strains of up to 0.1%.", "r²SCAN": 5.46, "PBEsol": 5.64, "RPBE": 4.69}, {"member": "W(110)", "note": "4:4:4 cells of W:Ta:W, with their closest rows 0° apart and strains of up to 2.7%.", "r²SCAN": 6.58, "PBEsol": 6.68, "RPBE": 5.78}], "agreement": {"margin": 0.05, "all methods": {"on_each_member's_sign": {"agree": 6, "disagree": 0}, "on_each_pair's_order": {"agree": 14, "disagree": 0, "too_close_to_tell": 1}}, "PBEsol against r²SCAN": {"on_each_member's_sign": {"agree": 6, "disagree": 0}, "on_each_pair's_order": {"agree": 14, "disagree": 0, "too_close_to_tell": 1}, "mean_difference": 0.165, "mean_absolute_difference_as_percent_of_the_mean_size": 2.9, "mean_absolute_difference_in_changes_between_members_as_percent_of_their_mean_size": 4.6}, "RPBE against r²SCAN": {"on_each_member's_sign": {"agree": 6, "disagree": 0}, "on_each_pair's_order": {"agree": 15, "disagree": 0}, "mean_difference": -0.785, "mean_absolute_difference_as_percent_of_the_mean_size": 13.9, "mean_absolute_difference_in_changes_between_members_as_percent_of_their_mean_size": 4.3}}}]}